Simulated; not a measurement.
{"formula": "NiPd12Zn3", "space_group": "P4/mmm", "property": "relaxed structure and formation energy", "method": {"name": "r²SCAN", "program": "dft", "known_error": "On magnetic metals in our tests, it missed measured formation enthalpies by 0.08 eV per atom and volumes by 2% on average. Its competing phases and elements may have used any of our builds. Put on one zero, their energies agreed within 0.13 meV per atom in nine of ten, but about one magnetic run in fifty ended in another state."}, "notes": ["A learned potential took the relaxation's first steps, and DFT finished it. No distortion of lower symmetry was looked for, except any that an order of spins or orbitals brings, so the crystal may be unstable against one.", "The hull is built from a list of measured and predicted phases of these elements, in the same method. Most of those were relaxed by a learned potential and then loosely by DFT, which in a few left the potential's cell as it was.", "In our tests the cohesive energies of 22 transition metals missed by 0.4 eV per atom on average, and a compound carries its elements' errors in proportion.", "The states at the Fermi level are averaged over about 0.1 eV.", "A label such as Pd1 counts that element's sites, in the structure's order.", "The formation energy is relative to ferromagnetic fcc Ni, fcc Pd (ferromagnetic in r²SCAN, unlike the real metal; the moments lower that metal by about 10 meV per Pd atom) and hcp Zn.", "Our list of phases has no other structure of this formula, so none was compared.", "r²SCAN can give a metal moments that are too large, or that the real one lacks, and can choose the wrong order."], "values": {"formation_energy_eV_per_atom": -0.232, "energy_above_hull_meV_per_atom": 45, "cohesive_energy_eV_per_atom": 3.87, "band_gap_eV": 0.0, "states_at_fermi_level_per_eV_per_atom": 1.06, "unenhanced_sommerfeld_coefficient_mJ_per_K2_per_mol_of_atoms": 2.49, "density_g_per_cm3": 11.05, "volume_Å3_per_atom": 14.38, "magnetic_order": "ferromagnetic", "kind_of_order_is_decided_in_this_method": true, "net_moment_μB_per_formula_unit": 2.29, "dimensions_of_bonding": 3, "is_polar": false, "nearest_neighbours_Å": {"Ni–Pd": 2.7, "Pd–Pd": 2.7, "Pd–Zn": 2.72}, "neighbours": {"Ni": "12 Pd (8 at 2.70 and 4 at 2.72 Å) [cuboctahedron]", "Pd1": "8 Pd at 2.70 Å and 4 Ni at 2.72 Å [cuboctahedron]", "Pd2, Pd3 and Pd5": "4 Zn at 2.72 to 2.75 Å and 8 Pd at 2.72 to 2.75 Å [cuboctahedron]", "Pd4": "2 Ni at 2.70 Å, 8 Pd (2 at 2.70, 4 at 2.72 and 2 at 2.74 Å) and 2 Zn at 2.76 Å [cuboctahedron]", "Zn1 and Zn2": "12 Pd at 2.72 to 2.76 Å [cuboctahedron]"}, "shortest_distances_of_other_pairs_Å": {"Ni–Ni": 3.85, "Zn–Zn": 3.85, "Ni–Zn": 3.86}, "lowest_mixture_of_other_formulas": [{"formula": "Pd2Zn", "space_group": "Pnma", "share_of_atoms": 0.469, "formation_energy_eV_per_atom": -0.48, "structure_is_from": "the Materials Project"}, {"formula": "Pd8Zn", "space_group": "I4/mmm", "share_of_atoms": 0.281, "formation_energy_eV_per_atom": -0.166, "structure_is_from": "OQMD"}, {"formula": "NiPd3", "space_group": "P4/mmm", "share_of_atoms": 0.25, "formation_energy_eV_per_atom": -0.023, "structure_is_by_analogy": true}], "energy_above_that_mixture_meV_per_atom": 45}, "structure": {"cell": {"a": 3.85, "c": 15.527}, "sites": [["Ni", "1a", 0, 0, 0], ["Pd", "1c", 0.5, 0.5, 0], ["Pd", "1d", 0.5, 0.5, 0.5], ["Pd", "2h", 0.5, 0.5, 0.2473], ["Pd", "4i", 0, 0.5, 0.1217], ["Pd", "4i", 0, 0.5, 0.3738], ["Zn", "1b", 0, 0, 0.5], ["Zn", "2g", 0, 0, 0.2489]], "relaxed_in": "r²SCAN", "before_relaxation": {"source": "a calculated one from the Alexandria database", "space_group": "P4/mmm", "cell": {"a": 3.9, "c": 15.687}, "sites": [["Ni", "1a", 0, 0, 0], ["Pd", "1c", 0.5, 0.5, 0], ["Pd", "1d", 0.5, 0.5, 0.5], ["Pd", "2h", 0.5, 0.5, 0.2471], ["Pd", "4i", 0, 0.5, 0.1219], ["Pd", "4i", 0, 0.5, 0.3738], ["Zn", "1b", 0, 0, 0.5], ["Zn", "2g", 0, 0, 0.2488]]}}, "run_times": {"relaxation_and_ground_state": ["The learned potential PET-OMat, first guess at the structure, which DFT may not use (16 atoms): 12 s on 4 vCPUs (Intel Xeon).", "r²SCAN single point, 3 runs (16 atoms, spin-polarised): from 84 s (36 k-points) to 3.7 min (196 k-points, light settings) on 4 vCPUs (Intel Xeon), summing to 8.6 min.", "r²SCAN single point, 6 runs (spin-polarised): from 47 s (16 atoms, 256 k-points, light settings) to 3.6 min (16 atoms, 1,152 k-points) on 16 vCPUs (Intel Xeon), summing to 11 min.", "r²SCAN single point (32 atoms, 576 k-points, spin-polarised): 6.2 min on 32 vCPUs (Intel Xeon).", "r²SCAN relaxation, with its SCF unconverged (16 atoms, 196 k-points, spin-polarised): 2.7 min on 16 vCPUs (Intel Xeon).", "r²SCAN relaxation, 2 runs (16 atoms, spin-polarised): 8.6 min (864 k-points, 6 steps) and 21 min (196 k-points, 7 steps) on 16 vCPUs (Intel Xeon).", "r²SCAN single point (16 atoms, 196 k-points, light settings): 21 s on 4 vCPUs (Intel Xeon).", "r²SCAN single point, 4 runs (spin-polarised): from 90 s (32 atoms, 128 k-points, light settings) to 8.6 min (32 atoms, 576 k-points) on 16 vCPUs (Intel Xeon), summing to 16 min.", "r²SCAN relaxation, 2 runs (32 atoms, spin-polarised): 4.2 min (80 k-points, 4 steps) and 18 min (576 k-points, 6 steps) on 16 vCPUs (Intel Xeon).", "r²SCAN single point with band energies (16 atoms, 1,152 k-points, bands at 111 k-points, spin-polarised): 6.6 min on 16 vCPUs (Intel Xeon).", "Together these used 27 vCPU-hours."]}}